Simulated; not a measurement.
{"formula": "Sr2Al2SiO7", "space_group": "P2_1", "property": "Bader charges", "method": {"name": "r²SCAN, with Bader's analysis of the density", "program": "our DFT code", "known_error": "In our tests on over 100 crystals, our DFT code's and VASP's mean charges of an element differed by 0.01 e in the median, and by about 0.3 e at most, in perchlorates, where our DFT code's match a calculation with all the electrons."}, "notes": ["Sites are numbered by element in the order of the structure's list, and are given only where an element's atoms differ by 0.05 e or more.", "A Bader charge is not an oxidation state: in a salt it's usually smaller, and in an alloy it also counts how the atoms share the space.", "Our own script averages the atoms' charges, and gives any maximum of the density on a bond between two like atoms of a non-metal or metalloid to those atoms.", "The remaining notes are on the crystal's structure and ground state.", "The gap in r²SCAN is typically 20 to 30% too narrow, by our tests."], "values": {"mean_charges_e": {"Sr": 1.66, "Al": 2.56, "Si": 3.31, "O": -1.68}, "charges_of_unlike_sites_e": {"O1": -1.62, "O2": -1.64, "O3": -1.69, "O4": -1.69, "O5": -1.69, "O6": -1.7, "O7": -1.7}, "mean_basin_volumes_Å3": {"Sr": 16.9, "Al": 3.5, "Si": 2.8, "O": 16.9}}, "structure": {"cell": {"a": 5.268, "b": 7.836, "c": 7.846, "beta": 89.62}, "sites": [["Sr", "2a", 0.0042, 0, 0.0976], ["Sr", "2a", 0.0164, 0.6779, 0.4224], ["Al", "2a", 0.4669, 0.4763, 0.6074], ["Al", "2a", 0.499, 0.3344, 0.2466], ["Si", "2a", 0.4571, 0.1924, 0.8915], ["O", "2a", 0.2077, 0.9774, 0.388], ["O", "2a", 0.2392, 0.6932, 0.1045], ["O", "2a", 0.3141, 0.6655, 0.6788], ["O", "2a", 0.3186, 0.42, 0.4139], ["O", "2a", 0.3196, 0.2529, 0.0718], ["O", "2a", 0.3274, 0.0066, 0.8467], ["O", "2a", 0.3386, 0.3222, 0.7499]], "relaxed_in": "r²SCAN", "starting_structure": "a calculated one from the Materials Project"}, "ground_state": {"method": "r²SCAN", "program": "our DFT code", "energy_above_hull_meV_per_atom": 0, "magnetic_order": "none"}, "run_times": {"this_property": ["Our DFT code, r²SCAN single point with Bader charges (24 atoms, 126 k-points): 19 s on 16 vCPUs (AMD EPYC)."]}}